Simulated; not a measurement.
{"formula": "BaNp2F11", "space_group": "Ibam", "property": "band gap", "method": {"name": "HSE06, without phonons or spin–orbit coupling", "program": "dft", "known_error": "We have no test on such magnets, and in our tests on four magnetic dioxides of actinides HSE06 missed the measured gap by 0.3 eV on average."}, "notes": ["HSE06 with spin–orbit coupling isn't set up here for magnets.", "Spin–orbit coupling, which is left out, splits a partly filled f shell, and may change this gap markedly.", "Coordinates of k are in the reciprocal axes of the conventional cell.", "The remaining notes are on the crystal's structure and ground state.", "A partly filled 5f shell has several states in r²SCAN, and a calculation can end in one that is up to 0.1 eV per atom above the lowest, with another gap and another ranking of the magnetic orders.", "The ground state's moments on neptunium are the spins alone, without the orbital moments that spin–orbit coupling brings. The real moments on neptunium, and their order, may be quite different, or they may vanish.", "r²SCAN can give a metal moments that are too large, or that the real one lacks, and can choose the wrong order."], "caution": "The crystal's structure or ground state is in some doubt; see the notes after the results.", "structure": {"cell": {"a": 8.464, "b": 10.68, "c": 12.184}, "sites": [["Ba", "4a", 0, 0, 0.25], ["Np", "8j", 0.1443, 0.3209, 0], ["F", "4d", 0.5, 0, 0], ["F", "8j", 0.1344, 0.7161, 0], ["F", "16k", 0.0904, 0.1955, 0.1286], ["F", "16k", 0.2399, 0.0736, 0.378]], "relaxed_in": "r²SCAN", "starting_structure": "a calculated one from the Alexandria database"}, "values": {"band_gap_eV": 0.2, "gap_type": "indirect, but nearly direct", "valence_top_at": "Γ", "conduction_bottom_at": "zone-boundary point k = (0, 0, 1)", "least_direct_gap_eV": 0.21, "least_direct_gap_at": "zone-boundary point k = (0, 0, 1)", "band_gap_with_spin_orbit_eV": null}, "ground_state": {"method": "r²SCAN", "program": "dft", "energy_above_hull_meV_per_atom": 3, "band_gap_eV": 0.0, "band_gap_with_spin_orbit_eV": 0.0, "magnetic_order": "antiferromagnetic", "kind_of_order_is_decided_in_this_method": false}, "notes_on_the_results": {"notes": ["The remaining notes are on the crystal's structure and ground state.", "The magnetic order is undecided, since the lowest states are too close to rank with confidence.", "The ground state's Fermi level lies less than 0.1 eV above a gap of about 0.5 eV, with 2 electrons between them for every 28 atoms, and less than 0.1 eV below a gap of about 1.3 eV, with 2 holes between them for every 28 atoms. r²SCAN puts the filled 5f levels of neptunium too high and the empty ones too low, which can close a gap. Such salts are usually insulators, so the real crystal may well have a gap."]}, "run_times": {"this_property": ["HSE06 single point with band energies, 3 runs (28 atoms, 32 k-points, spin-polarised): from 11 min (bands at 5 k-points) to 38 min (bands at 2 k-points) on 32 vCPUs, summing to 62 min.", "PBEsol+U single point, 2 runs (28 atoms, 8 k-points, spin-polarised): 22 s to 2.2 min each on 4 vCPUs (AMD EPYC).", "PBEsol+U search for the lowest filling of the orbitals (28 atoms, 8 k-points, spin-polarised, light settings): 4.4 min on 4 vCPUs (AMD EPYC).", "Together these used 34 vCPU-hours."]}}